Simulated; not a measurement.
{"formula": "C6H3N2SBr", "space_group": "P-1", "property": "point defect", "of": {"defect": "H vacancy", "site": ["H", "2i", 0.1641, 0.3949, 0.1322]}, "method": {"name": "r²SCAN+rVV10 supercell at one k-point, searched from several starting structures in PBEsol, corrected for its size, and set against HSE06's band edges", "program": "VASP 6.6.1, with our DFT code for the band edges and the permittivity, and pydefect 0.10.1 for the correction"}, "notes": ["The remaining notes are on the crystal's structure and ground state.", "In a crystal of molecules, the gap in r²SCAN+rVV10 was typically 35 to 45% narrower than by G₀W₀ in our tests."], "caution": "Some of these results are doubtful; see the notes after them.", "values": {"host_band_gap_eV": 3.25, "stable_charges": [0, -1], "further_charges_may_be_stable": true, "transition_levels": [{"charges": "0/-1", "above_valence_band_eV": 3.01, "below_conduction_band_eV": 0.23}], "formation_energy_with_fermi_level_at_valence_band_top_eV": {"+1": 2.34, "0": 1.8, "-1": 4.82}, "formation_energy_with_fermi_level_in_mid_gap_eV": 1.8, "growth_for_these_energies": {"chemical_potentials_from_elements_at_0_K_eV": {"H": -0.87}, "in_equilibrium_with": ["the phases into which the crystal would decompose, in its place", "elemental S", "solid S₂Br₂ from the Materials Project", "solid NH₄Br from the Materials Project"]}, "unpaired_electrons": {"0": 1, "-1": 0}, "capture_of_a_carrier": {"charge_before": -1, "captures": "hole", "zero_phonon_line_eV": 3.01, "relaxation_energy_eV": 0.94, "mean_phonon_energy_meV": 44, "huang_rhys_factor": null, "classical_barrier_to_nonradiative_capture_eV": 1.15, "emission_peak_if_radiative_eV": 2.08, "emission_width_at_300_K_eV": 0.58}}, "structure": {"cell": {"a": 6.982, "b": 7.142, "c": 7.582, "alpha": 68.84, "beta": 76.25, "gamma": 69.36}, "sites": [["C", "2i", 0.1661, 0.0702, 0.2378], ["C", "2i", 0.1914, 0.2553, 0.0927], ["C", "2i", 0.2012, 0.8892, 0.1953], ["C", "2i", 0.2539, 0.2609, 0.9057], ["C", "2i", 0.2625, 0.8874, 0.0043], ["C", "2i", 0.2908, 0.0762, 0.8589], ["H", "2i", 0.1224, 0.0733, 0.3839], ["H", "2i", 0.1641, 0.3949, 0.1322], ["H", "2i", 0.2769, 0.4016, 0.7961], ["N", "2i", 0.3053, 0.7253, 0.9374], ["N", "2i", 0.3563, 0.0499, 0.6852], ["S", "2i", 0.378, 0.8088, 0.7125], ["Br", "2i", 0.1789, 0.6375, 0.3869]], "relaxed_in": "r²SCAN+rVV10", "starting_structure": "a measured one from the Crystallography Open Database"}, "ground_state": {"method": "r²SCAN+rVV10", "program": "our DFT code", "energy_above_hull_meV_per_atom": 332, "magnetic_order": "none"}, "notes_on_the_results": {"notes": ["Charges from +3 to −1 were calculated, in a supercell of 104 atoms whose images lie 11.3 Å apart. There, at one mean-value k-point, away from Γ, VASP relaxed eleven defect structures with PBEsol, and then, with r²SCAN+rVV10, the best at each charge that the defect held. A relaxation stops, often at its first step in the second functional, once it is predicted to gain under 4 meV more in the first or 8 meV in the second, and that gain is counted. One that runs out of steps may have up to 50 meV left. The size correction (after Kumagai and Oba) uses a static permittivity of 2.6 to 4.1 by axis. Of three sites it is on the one that is lowest at a charge of +1, by 0.07 and 0.09 eV in PBEsol. Its other charges were started only there, and on another site its levels may differ.", "Aligned by the mean electrostatic potential, HSE06's valence-band top lies 0.34 eV below r²SCAN+rVV10's, and its conduction-band bottom 0.36 eV above r²SCAN+rVV10's, whose gap is 2.55 eV with the supercell's settings. Unless it is said below, a deep level stays put while those edges move, so its depth changes by that edge's shift.", "At a charge of 0, with one unpaired electron and 70% of the atoms' spin on one C, its nearest C (at first 1.08 Å away) moves by under 0.05 Å on average. At a charge of −1, its nearest C (at first 1.08 Å away) moves about 0.3 Å outwards, and one C and one S have formed a bond of 2.01 Å.", "By these energies the crystal can't form from Br₂, H₂ and N₂ at 1000 K and 1 bar (−1.08 eV for Br, −0.71 eV for H and −1.03 eV for N), so, of the growths that its competing phases allow, the one that needs the least of those gases is taken, whether or not it is the best. These energies put the crystal 327 meV per atom above its competing phases of other formulas, so it is taken as level with them, which narrows the chemical potentials' range or fixes them.", "At a charge of −1 the defect can capture a hole from the valence-band top, which frees 3.01 eV. The atoms then move, by 8.3 amu^½ Å in mass-weighted distance, and give 0.94 eV to phonons, so the emission peaks at 2.08 eV. By the forces that set off that motion, the phonons' mean energy is 44 meV, and so the Huang–Rhys factor is 21. That makes the band 0.48 eV wide at half its height in the cold, and 0.58 eV at 300 K. The two states' parabolas cross 1.2 eV up, which is the classical barrier to capture without light. Any error in HSE06's gap passes into these energies. Stiff modes rule the phonons' mean energy, and far softer ones the atoms' motion, so that Huang–Rhys factor can't be trusted. In our tests in GaN, this method's emission peaks were 0.15 to 0.9 eV too low.", "A separate search, for the crystal's doping limits, found this defect lower, with a formation energy at the valence-band top of 4.56 eV at a charge of −1, though perhaps on another site. So a stable charge or a level may be missing or wrong here.", "No growth is in equilibrium with so unstable a crystal. Its own atoms' chemical potentials are on average 0.33 eV higher than those that are used, and one element's may be many times that, which would shift the formation energies, but not the levels.", "The level (0/−1) lies inside r²SCAN's own conduction band, and would leave the gap if it moved with that edge to HSE06's. HSE06 often makes so wide a gap too narrow, by a few tenths of an eV or, in the widest, by over 2 eV, so levels may lie further from one edge or both than is given, and one just inside the true gap may be missed. The edges' error also passes into the formation energies of charged states, and of those with a shallow or localised carrier."], "on_the_method": {"known_error": "This sort of defect wasn't checked systematically, but donors' levels deeper than 0.1 eV were 0.4 eV from measured ones on average, and anion vacancies' 0.6 eV; formation energies were 0.5 eV off for Schottky and Frenkel pairs, nearly all in halides, and a like calculation of neutral oxygen vacancies was 0.8 eV off."}}, "run_times": {"this_property": ["Our DFT code, r²SCAN single point, 2 runs (26 atoms): 5 s (36 k-points) and 12 s (120 k-points) on 16 vCPUs (AMD EPYC).", "Our DFT code, r²SCAN single point with band energies, 4 runs (26 atoms): from 7 s (36 k-points, bands at 44 k-points) to 12 s (36 k-points, bands at 145 k-points) on 16 vCPUs, summing to 36 s.", "Our DFT code, HSE06 single point with band energies (26 atoms, 36 k-points, bands at 3 k-points): 2.4 min on 16 vCPUs (Intel Xeon).", "Our DFT code, r²SCAN DFPT Γ-point phonons, permittivity and Born charges with their ground state (26 atoms, 48 k-points, further k-points of its own for the field's response): 69 s on 16 vCPUs (Intel Xeon).", "pydefect, finite-size charge corrections, 11 runs: 2 to 3 s each on 4 vCPUs (AMD EPYC), summing to 28 s.", "Its runs, timed or not, include those on the perfect crystal, and any on an element, but not those behind its hull of competing phases."]}}